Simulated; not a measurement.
{"formula": "CoIr3", "space_group": "I4/mmm", "property": "optical response and colour of a metal", "method": {"name": "r²SCAN", "program": "dft", "known_error": "In our tests on 21 metals, its reflectance near 633 nm missed the measured one by 4 percentage points in the median, but by 19 to 28 in copper, TiN and AuAl₂, and in an earlier test by 38 in VN."}, "notes": ["The spectrum is that of independent particles, without local fields or spin–orbit coupling. The free electrons' damping isn't calculated, but taken as 0.1 eV. The transitions between bands are smeared by 0.1 eV, and their lifetimes, which would smooth peaks and dips, are left out.", "A reflectance is a flat surface's at normal incidence, and the colour is that of its mirror reflection in daylight. They and ε are means over polarisations. The film is free-standing and has that mean ε, and the sunlight is AM1.5G. The sphere is far smaller than the wavelength, and a value for a range is a mean over photon energy.", "These are the figures of the magnetic order that is given, and can change much with that order. The plasma energy and colour can be far off if the moments are false.", "The lowest plasmon is taken as the first energy at which ε₁ rises through zero with an ε₂ under 2, or under 5 if that zero is sharp.", "The remaining notes are on the crystal's structure and ground state.", "r²SCAN puts the magnetic metals Cr, Fe and Co too low in energy beside many of their compounds, so one that has been made can seem unstable, most of all where that element is among its competing phases.", "A non-collinear magnetic order, of which none was calculated, may be lower.", "r²SCAN can give a metal moments that are too large, or that the real one lacks, and can choose the wrong order."], "caution": "The crystal's structure or ground state is in some doubt; see the notes after the results.", "structure": {"cell": {"a": 3.804, "c": 7.494}, "sites": [["Co", "2a", 0, 0, 0], ["Ir", "2b", 0, 0, 0.5], ["Ir", "4d", 0, 0.5, 0.25]], "relaxed_in": "r²SCAN", "starting_structure": "a calculated one from the Alexandria database"}, "values": {"unscreened_plasma_energy_of_free_electrons_eV": 6.51, "least_unscreened_plasma_energy_over_polarisations_eV": 5.83, "polarisation_of_plasmon_and_onset": "across c", "lowest_plasmon_eV": null, "interband_onset_eV": null, "reflectance_percent": {"450 nm": 73, "550 nm": 72, "633 nm": 71, "650 nm": 71}, "permittivity_at_633_nm": {"ε1": -12, "ε2": 47}, "interband_ε2": {"0.5 eV": 82, "0.75 eV": 75, "1 eV": 59, "1.25 eV": 59, "1.5 eV": 55, "2 eV": 45, "3 eV": 21, "5 eV": 8.0}, "plasmonic_quality_−ε1/ε2_at_633_nm": 0.26, "colour_CIELAB": {"L*": 88, "a*": -1, "b*": -1, "C*": 1}, "sunlight_absorbed_by_an_opaque_piece_percent": 27, "daylight_through_a_10_nm_film_percent": 8, "width_of_hyperbolic_range_eV": 0.0, "absorption_of_a_small_sphere_in_water_um2_per_um3": {"400 to 700 nm": 6.8, "700 to 1350 nm": 2.4}, "mean_interband_ε2_from_800_to_2500_nm": 64}, "ground_state": {"method": "r²SCAN", "program": "dft", "energy_above_hull_meV_per_atom": 3, "magnetic_order": "ferromagnetic"}, "notes_on_the_results": {"notes": ["The free electrons' plasma energy is 6.51 eV (6.8 across c and 5.8 along c). The plasmon is given for light polarised across c, where the crystal conducts best. That polarisation's ε₁ first rises through zero at 8.16 eV, but with an ε₂ of 3.4 that is too damped to count as a plasmon. With such a loss a zero counts only if its width is under a fifth of its energy, and this one's width is 6.57 eV. That polarisation has no plasmon up to 24 eV.", "For light polarised across c, the ε₂ of the transitions between bands is already over 1 at 0.3 eV, the lowest energy that is looked at, so no onset is given.", "At 633 nm, depending on the polarisation, it reflects 72% across c and 68% along c, a contrast of 4 points.", "The absorption of a small sphere of it in water has no strong, clear peak between 0.5 and 5 eV, but rises to 54 μm² per μm³ by 5 eV. The sphere's plasmon needs ε₁ near −3.5 and a small ε₂.", "From 1.09 eV to 1.67 eV, ε₁ is negative for one polarisation and positive for another. But to count as hyperbolic it has to be larger in size than ε₂ in both, and no such range is 0.05 eV wide. Within that stretch it comes nearest at 1.28 eV, where ε is −16 + 64i across c and 11 + 53i along c.", "The remaining notes are on the crystal's structure and ground state.", "Learned potentials relaxed some other structures of this formula and put them higher, and DFT didn't calculate them, so one may still be lower."]}, "run_times": {"this_property": ["r²SCAN single point with independent-particle optics (4 atoms, 4,800 k-points, 38 empty bands, spin-polarised): 25 min on 4 vCPUs (AMD EPYC)."]}}